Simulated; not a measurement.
{"formula": "Mg4CoO5", "space_group": "P-1", "property": "magnetic ordering temperature, exchange couplings and magnons", "method": {"name": "r²SCAN+U (U = 2.3 eV on Co) fit to collinear orders' energies, with a classical Monte Carlo", "program": "The DFT code and UppASD 6.0.2", "known_error": "On oxides and fluorides with a U it was mostly too low, and came within a quarter of the measured ordering temperature for 7 of 9 in our first test but only 1 of 11 in a second, where it gave 0.1 to 2 times the measured one, and it was far too high for a ferromagnetic iodide."}, "notes": ["The couplings are from the energies of collinear orders, with the relaxed crystal held. 23 runs were made, in cells of up to 40 atoms. The k-meshes have 30 to 60 points.", "The magnons are from linear spin-wave theory without anisotropy.", "The Curie–Weiss temperature is much rougher than an ordering temperature, and can have the wrong sign where couplings compete.", "A coupling's neighbours are the number of such pairs that an atom of its first site has, on average.", "With the same couplings, quantum spins S would have mean-field and Curie–Weiss temperatures (S + 1)/S times as large as these classical ones.", "With a U the couplings and magnons may still be too strong. Classical spins order too low, which can hide that in the temperature.", "The remaining notes are on the crystal's structure and ground state.", "In our tests on oxides, the gap in r²SCAN with a U missed measured ones by 0.5 eV on average, and was about as often too wide as too narrow.", "r²SCAN+U can choose the wrong magnetic order, or give one to a crystal that really has none."], "structure": {"cell": {"a": 5.16, "b": 5.165, "c": 7.892, "alpha": 109.11, "beta": 102.65, "gamma": 99.5}, "sites": [["Mg", "1a", 0, 0, 0], ["Mg", "1f", 0.5, 0, 0.5], ["Mg", "2i", 0.1019, 0.2017, 0.6999], ["Mg", "2i", 0.2, 0.4002, 0.4], ["Mg", "2i", 0.3011, 0.6039, 0.1001], ["Co", "2i", 0.4, 0.7997, 0.8], ["O", "2i", 0.0457, 0.5986, 0.8507], ["O", "2i", 0.147, 0.799, 0.5468], ["O", "2i", 0.2454, 0.9982, 0.2502], ["O", "2i", 0.3474, 0.205, 0.9489], ["O", "2i", 0.4505, 0.3942, 0.6477]], "relaxed_in": "r²SCAN+U (U = 2.3 eV on Co)", "starting_structure": "a calculated one from the Open Quantum Materials Database"}, "values": {"neel_temperature_K": 3.8, "mean_field_temperature_K": 28, "curie_weiss_temperature_K": 22, "model_keeps_the_order": true, "magnon_bandwidth_meV": 9.4, "fastest_magnon_speed_km_per_s": 0.4, "slowest_magnon_speed_km_per_s": 0.14, "mean_spins_with_what_they_induce_μB": {"Co": 3.0}, "chief_couplings": [{"pair": "Co–Co", "distance_Å": 2.98, "neighbours": 1, "spins": "parallel", "J_meV": 6.55}, {"pair": "Co–Co", "distance_Å": 5.16, "neighbours": 2, "spins": "opposed", "J_meV": 0.11}, {"pair": "Co–Co", "distance_Å": 5.16, "neighbours": 1, "spins": "parallel", "J_meV": -0.02}, {"pair": "Co–Co", "distance_Å": 5.16, "neighbours": 2, "spins": "parallel", "J_meV": 0.02}, {"pair": "Co–Co", "distance_Å": 5.16, "neighbours": 2, "spins": "half opposed", "J_meV": 0.01}, {"pair": "Co–Co", "distance_Å": 5.96, "neighbours": 1, "spins": "opposed", "J_meV": -0.66}, {"pair": "Co–Co", "distance_Å": 5.96, "neighbours": 1, "spins": "opposed", "J_meV": -0.29}, {"pair": "Co–Co", "distance_Å": 6.67, "neighbours": 1, "spins": "parallel", "J_meV": -0.07}, {"pair": "Co–Co", "distance_Å": 6.67, "neighbours": 1, "spins": "opposed", "J_meV": -0.05}, {"pair": "Co–Co", "distance_Å": 6.67, "neighbours": 2, "spins": "opposed", "J_meV": -0.03}]}, "ground_state": {"method": "r²SCAN+U", "program": "dft", "energy_above_hull_meV_per_atom": 2, "magnetic_order": "antiferromagnetic"}, "notes_on_the_results": {"notes": ["They are fitted to E = −Σ J e·e over pairs of unit vectors, so a positive J favours parallel spins. There are 11 couplings, out to 6.7 Å, which take in those of longer bonds. The fit has no separate term for 2 bonds within that reach, the shortest at 5.96 Å, so their couplings are either missing or taken in by others. The fit misses the energies by 0.00 meV per spin, where those energies span 7.5 meV per spin.", "All of one atom's couplings add up to: Co +7.35 meV. In such a sum each counts as positive where it favours this order. In the model, parallel spins lie 0.84 meV per spin above this order, with the structure held.", "In the model this order is stable against every small turn, so no spiral, canting or other order lies lower."]}, "run_times": {"this_property": ["r²SCAN+U single point, 23 runs (spin-polarised): from 10 s to 25 s (both of those: 40 atoms, 36 k-points) on 16 vCPUs (AMD EPYC), summing to 6.6 min.", "UppASD, classical Heisenberg Monte Carlo temperature scan with the model's ground state and spin waves (4 spins and 28 couplings per cell, supercells of some thousands of spins): 23 s on 16 vCPUs (AMD EPYC).", "Together these used 1.9 vCPU-hours."]}}